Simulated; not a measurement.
{"formula": "AgIn2SbO6", "space_group": "R3", "property": "second-order optical susceptibility", "method": {"name": "r²SCAN perturbation theory to third order, for the electrons at low frequency with the ions held", "program": "The DFT code, with our own scripts for the figures over directions", "known_error": "The error of these figures isn't known, since our tests against measurement counted no such run."}, "notes": ["The response has local fields but no excitons, and keeps r²SCAN's own gap, which is about 0.4 eV on its k-mesh, though a mesh can miss the band edges.", "The values leave out spin–orbit coupling.", "The remaining notes are on the crystal's structure and ground state.", "r²SCAN puts Cu's and Ag's filled d levels too high, so such a compound's gap is typically 0.8 to 1.5 eV too narrow, and can close."], "caution": "Some of these results are doubtful; see the notes after them.", "values": {"powder_d_pm_per_V": null, "largest_d_with_pump_and_harmonic_polarised_alike_pm_per_V": null}, "structure": {"cell": {"a": 5.526, "c": 14.791}, "sites": [["Ag", "3a", 0, 0, 0], ["In", "3a", 0, 0, 0.2295], ["In", "3a", 0, 0, 0.7444], ["Sb", "3a", 0, 0, 0.5409], ["O", "9b", 0.0205, 0.346, 0.1433], ["O", "9b", 0.0845, 0.7122, 0.2973]], "relaxed_in": "r²SCAN", "starting_structure": "a calculated one from the Alexandria database"}, "ground_state": {"method": "r²SCAN", "program": "dft", "energy_above_hull_meV_per_atom": 66, "magnetic_order": "none"}, "notes_on_the_results": {"notes": ["This run failed a check, so its figures are only in these notes, as calculated, and aren't given as values. In r²SCAN the least direct gap is only 0.55 eV, under our limit of 0.7 eV, below which a response of third order depends strongly on the gap, and may not be converged.", "d = χ⁽²⁾/2 in pm/V, with x along a and z along c: d₁₁ = +59.8, d₃₁ = +36.5, d₃₃ = +16.5, d₂₂ = +15.8, and symmetry gives the rest.", "Kurtz and Perry's root mean square over orientations, as for a powder, is 57.5 pm/V. With the pump and its harmonic polarised alike, d reaches 85.5 pm/V, at θ = 67° from z and φ = −5° from x.", "The electrons' refractive index at low frequency is 2.186 for light polarised across c and 2.105 along it. Miller's ratio, the powder's d over the cube of the mean susceptibility of 3.66, is 1.170 pm/V. The run bounds its own numerical error at 0.04 pm/V in an entry of d."]}, "run_times": {"this_property": ["r²SCAN DFPT Raman tensors and χ⁽²⁾ with their ground state (10 atoms, 4×4×4 k-mesh, 8×8×8 k-mesh for the density and further k-points of its own for the field's response): 8.7 min on 16 vCPUs (Intel Xeon)."]}}